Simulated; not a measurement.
{"step": "CH2* → CH* + H*", "face": "NbSi₂(10-12)", "about": "Part of a network of reactions for the thermal atomic layer deposition of NbSi2 on itself. The slab was cut from the crystal at rev-vdW-DF2's lattice (a = 4.810, c = 6.607 Å), and is 7.6 Å thick, with its lowest 52% of atoms held and Si outermost. In rev-vdW-DF2 it had the lowest surface energy, by only 1 to 3%, of 24 endings of 6 low-index faces that aren't polar, each in its smallest cell, at chemical potentials midway between those of the film's equilibria with its two neighbouring solids. In rev-vdW-DF2's tests of this slab with Cl, CO and an adatom, a finer k-mesh than the energies' moved an energy of adsorption by up to 0.006 eV (0.5%), a wider cell (where the site was the same) by 0.01 eV (1.0%), and more held layers by 0.03 eV (2.5%), where the percentages are of those energies' mean size.", "method": "Plane-wave PAW DFT in our DFT code. rev-vdW-DF2 made the structures and vibrations, from starts that learned potentials proposed, and r²SCAN+rVV10, optB88-vdW and RPBE are single points on those structures. optB88-vdW is close kin to rev-vdW-DF2, so their agreement shows little, and RPBE has no dispersion, so it binds large fragments too weakly. A star marks what is adsorbed. Each fragment is alone in its cell on a clean face, where a film that grows is crowded and rough. Energies are electronic, with no zero-point energy unless they say so. The slab is Nb27Si60, with its lowest 45 atoms held, in a cell of 1.53 nm² by 22.5 Å, with a dipole correction. Its k-mesh is 2×2 shifted for structures and 3×3 shifted for energies, which are extrapolated from a Gaussian smearing of 0.2 eV. Each energy had a search for lower electronic states. rev-vdW-DF2's also tested for a magnet, and the other methods have spin only where it found one. Wavenumbers are with the slab held still, so by the reduced mass the stretch of a bond to one of its atoms is too low, by up to about half where that atom is much the lighter. Reactants and products are each at their lowest found, and apart, from runs that aren't among those timed here. Atoms count as bonded within 1.22 times the sum of their covalent radii plus 0.1 Å, and hollows of different stacking aren't told apart.", "search": "The learned potential PET-MAD began 18 scans and 40 guesses with the bonds half made, and refined the lowest, which it also tried at 24 other places. Another learned potential climbed from 32 copies of the lowest tops. DFT tried 3 of the lowest paths, and a lower one may exist. Moves between sites and conformers are taken to be faster than the step. One calculator jumped between all these structures, which is the likely cause of any warning on its trajectory's energy.", "known_errors": ["Against 15 barriers of small molecules on Ru, Rh, Ir and NiAl, derived from measurements (three are those of functionals that match molecular beams, one of them RPBE), the mean absolute error was 0.41 eV (46% of the mean size) in rev-vdW-DF2, 0.50 (55%) in r²SCAN+rVV10, 0.35 (39%) in optB88-vdW and 0.16 (18%) in RPBE. On average rev-vdW-DF2 put the 7 from the gas 0.56 eV (77%) too low, the 5 splittings on the surface 0.29 eV (31%) too low and the 3 recombinations 0.28 eV (22%) too high. In rev-vdW-DF2, 29 differences between them of over 0.2 eV (0.87 on average) were 58% off, and 86% had the right sign. So rev-vdW-DF2 missed our pass mark (0.2 eV and 25%, with differences under 50% off and 85% right in sign). RPBE met it. Trends between faces are barely tested. No measured case had a halogen, a precursor or a large ligand, or was on Mo or a silicide.", "A random 162 steps were searched again on PET-MAD alone, about three times as hard and from another seed. In rev-vdW-DF2 its top was over 0.1 eV lower (about 14% of a typical barrier) in 24, and that much higher in 11. Only 10 of the lower ones were converged saddles that lead to the products, and those were at most 0.5 eV lower.", "As a test of the program alone, VASP made r²SCAN+rVV10 single points on the same structures for 1099 steps of smaller fragments without spin. Its barriers differed from our DFT code's by a mean 0.004 eV (0.6% of their mean size), and by at most 0.03."], "outcome": "The top is a saddle that was converged on DFT's forces, with a negative curvature along its mode. DFT relaxations from its two sides gave the structures before and after it. Those could stop at 0.05 eV/Å, so either may be a shelf and no true minimum.", "top_above_the_reactants_eV": {"rev-vdW-DF2": 0.54, "r²SCAN+rVV10": 0.64, "optB88-vdW": 0.58, "RPBE": 0.6, "range": "0.10 eV, 17% of their mean size (0.10 eV without RPBE)"}, "reaction_energy_eV": {"rev-vdW-DF2": -0.16, "r²SCAN+rVV10": -0.18, "optB88-vdW": -0.17, "RPBE": -0.1, "range": "0.08 eV, 52% of their mean size (0.02 eV without RPBE)", "signs": "agree"}, "rates": {"about": "By transition-state theory, at kT/h over the highest in free energy of the top and the two sides, with no tunnelling, diffusion or count of equivalent paths. Where two fragments meet, a constant is per site, and is to be multiplied by both coverages. The adsorbate's atoms vibrate harmonically on a rigid slab, with imaginary modes and those under 50 cm⁻¹ raised to that, which understates the entropy of what is loosely bound.", "°C": [200, 300, 400], "forward": {"rev-vdW-DF2_zero_point_change_to_the_top_eV": -0.13, "rev-vdW-DF2_prefactor_over_the_top_at_300_°C_per_s": "7.6e+12", "log10_rate_constant_per_s": {"rev-vdW-DF2": [8.4, 9.2, 9.8], "r²SCAN+rVV10": [7.4, 8.4, 9.1], "optB88-vdW": [8.0, 8.9, 9.5], "RPBE": [7.8, 8.7, 9.4], "range": [1.0, 0.8, 0.7], "range_without_RPBE": [1.0, 0.8, 0.7]}}, "backward": {"rev-vdW-DF2_zero_point_change_to_the_top_eV": -0.04, "rev-vdW-DF2_prefactor_over_the_top_at_300_°C_per_s": "9.1e+12", "log10_rate_constant_per_s": {"rev-vdW-DF2": [5.9, 7.1, 8.0], "r²SCAN+rVV10": [4.6, 6.1, 7.2], "optB88-vdW": [5.4, 6.8, 7.7], "RPBE": [5.9, 7.1, 8.0], "range": [1.3, 1.0, 0.8], "range_without_RPBE": [1.3, 1.0, 0.8]}}}, "in_rev-vdW-DF2": {"apart": {"CH2*": "C to 1 Nb and 2 Si; H to 1 Nb", "CH*": "C to 1 Nb and 2 Si", "H*": "H to 1 Nb and 1 Si"}, "along_the_path": {"before": {"eV_against_the_top_on_the_structures_mesh": -0.53, "parting_C1–H3_Å": 1.13, "bonded": "C to 1 Nb and 2 Si; H to 1 Nb"}, "top": {"eV_against_the_top_on_the_structures_mesh": 0.0, "parting_C1–H3_Å": 1.62, "bonded": "C to 1 Nb and 2 Si; H to 1 Nb"}, "after": {"eV_against_the_top_on_the_structures_mesh": -0.36, "parting_C1–H3_Å": 2.3, "bonded": "C to 1 Nb and 2 Si; H to 2 Nb"}}, "at_the_top": {"bonds_to_the_slab_Å": {"C1–Si(s)": [1.86, 1.92], "C1–Nb(s)": [2.34], "H3–Nb(s)": [1.89]}, "own_bonds_Å": {"C1–H2": 1.1}, "bader_charge_e": -1.69, "bader_charges_e": {"C1": -1.58, "H2": 0.07, "H3": -0.17}, "work_function_eV": {"clean": 4.98, "with_it": 4.83}, "d_band_centre_of_the_bonded_atoms_when_clean_eV": 0.59, "largest_move_of_a_slab_atom_Å": 0.55, "wavenumbers_cm-1": "1052i 357 540 566 641 856 882 1461 3019", "structure_Å": "C1 0.00 0.00 0.31; H2 0.35 -0.18 1.34; H3 1.06 -1.11 -0.19; Nb(s) -0.21 -1.37 -1.57; Si(s) 0.71 1.44 -0.63; Si(s) -1.90 -0.06 0.08"}}, "run_times": ["a search for a fragment's poses with the learned potential PET-MAD (90 atoms): 114 s on 16 vCPUs (AMD EPYC).", "a search for a step's saddles with the learned potential PET-MAD (90 atoms): 483 s on 16 vCPUs (AMD EPYC).", "rev-vdW-DF2 search for a saddle and its ends in our DFT code, with the learned potential PET-MAD choosing the steps (90 atoms): 779 s on 16 vCPUs (Intel Xeon).", "rev-vdW-DF2 relaxation of a slab in our DFT code (87 atoms): 33 s on 16 vCPUs (AMD EPYC).", "rev-vdW-DF2 single point on a slab in our DFT code, with a search for lower electronic states, 3 runs (87 to 90 atoms): 16 to 992 s each on 16 vCPUs (AMD EPYC, Intel Xeon).", "r²SCAN+rVV10 single point on a slab in our DFT code, with a search for lower electronic states, 2 runs (87 to 90 atoms): 126 to 394 s each on 16 vCPUs (AMD EPYC, Intel Xeon).", "optB88-vdW single point on a slab in our DFT code, with a search for lower electronic states, 2 runs (87 to 90 atoms): 36 to 47 s each on 16 vCPUs (AMD EPYC).", "RPBE single point on a slab in our DFT code, with a search for lower electronic states, 2 runs (87 to 90 atoms): 31 to 32 s each on 16 vCPUs (AMD EPYC).", "searches for saddles and their ends with a learned potential, and not DFT (90 atoms): 17 s on one shared H100.", "rev-vdW-DF2 force constants of an adsorbate by finite differences in our DFT code (90 atoms): 764 s on 16 vCPUs (Intel Xeon)."]}